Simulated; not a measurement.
{"formula": "Ta2Co2In", "space_group": "P4/mbm", "property": "optical response and colour of a metal", "method": {"name": "r²SCAN", "program": "dft", "known_error": "In our tests on 21 metals, its reflectance near 633 nm missed the measured one by 4 percentage points in the median, but by 19 to 28 in copper, TiN and AuAl₂, and in an earlier test by 38 in VN."}, "notes": ["The spectrum is that of independent particles, without local fields or spin–orbit coupling. The free electrons' damping isn't calculated, but taken as 0.1 eV. The transitions between bands are smeared by 0.1 eV, and their lifetimes, which would smooth peaks and dips, are left out.", "A reflectance is a flat surface's at normal incidence, and the colour is that of its mirror reflection in daylight. They and ε are means over polarisations. The film is free-standing and has that mean ε, and the sunlight is AM1.5G. The sphere is far smaller than the wavelength, and a value for a range is a mean over photon energy.", "These are the figures of the magnetic order that is given, and can change much with that order. The plasma energy and colour can be far off if the moments are false.", "The lowest plasmon is taken as the first energy at which ε₁ rises through zero with an ε₂ under 2, or under 5 if that zero is sharp. The strongest peak of energy loss can lie far higher. Over 8 eV ε₁ often grazes zero, so the plasmon can be many eV wide, and another zero could have counted. Its energy hasn't been tested against measurement.", "The remaining notes are on the crystal's structure and ground state.", "r²SCAN puts the magnetic metals Cr, Fe and Co too low in energy beside many of their compounds, so one that has been made can seem unstable, most of all where that element is among its competing phases.", "r²SCAN can give a metal moments that are too large, or that the real one lacks, and can choose the wrong order."], "values": {"unscreened_plasma_energy_of_free_electrons_eV": 2.33, "least_unscreened_plasma_energy_over_polarisations_eV": 1.71, "polarisation_of_plasmon_and_onset": "along c", "lowest_plasmon_eV": 18.05, "interband_onset_eV": null, "reflectance_percent": {"450 nm": 55, "550 nm": 56, "633 nm": 55, "650 nm": 55}, "permittivity_at_633_nm": {"ε1": 12, "ε2": 29}, "interband_ε2": {"0.5 eV": 32, "0.75 eV": 40, "1 eV": 40, "1.25 eV": 31, "1.5 eV": 27, "2 eV": 29, "3 eV": 22, "5 eV": 12}, "colour_CIELAB": {"L*": 79, "a*": 0, "b*": 0, "C*": 1}, "sunlight_absorbed_by_an_opaque_piece_percent": 44, "daylight_through_a_10_nm_film_percent": 15, "width_of_hyperbolic_range_eV": 0.0, "absorption_of_a_small_sphere_in_water_um2_per_um3": {"400 to 700 nm": 9.3, "700 to 1350 nm": 3.5}, "mean_interband_ε2_from_800_to_2500_nm": 35}, "structure": {"cell": {"a": 7.049, "c": 3.084}, "sites": [["Ta", "4g", 0.1638, 0.6638, 0], ["Co", "4h", 0.3709, 0.8709, 0.5], ["In", "2b", 0, 0, 0.5]], "relaxed_in": "r²SCAN", "starting_structure": "a calculated one from the Alexandria database"}, "ground_state": {"method": "r²SCAN", "program": "dft", "energy_above_hull_meV_per_atom": 67, "magnetic_order": "antiferromagnetic"}, "notes_on_the_results": {"notes": ["The free electrons' plasma energy is 2.33 eV (1.7 across c and 3.2 along c). The plasmon is given for light polarised along c, where the crystal conducts best. That polarisation's ε₁ first rises through zero at 0.56 eV, but with an ε₂ of 41 that is too damped to count as a plasmon. The lowest zero that is sharp, or has little loss, is the plasmon at 18.05 eV.", "Up to 8 eV, the mean ε₂ of the transitions between bands has a local peak of 40 at 0.9 eV. For light polarised along c, the ε₂ of the transitions between bands is already over 1 at 0.3 eV, the lowest energy that is looked at, so no onset is given. A clear window, in which it stays under 1 just above the plasmon, is looked for only where the plasmon lies under 5 eV.", "At 633 nm, depending on the polarisation, it reflects 54% across c and 58% along c, a contrast of 5 points by the unrounded values.", "The absorption of a small sphere of it in water has no strong, clear peak between 0.5 and 5 eV, but rises to 45 μm² per μm³ by 5 eV. The sphere's plasmon needs ε₁ near −3.5 and a small ε₂.", "From 3.07 eV to 3.64 eV, ε₁ is negative for one polarisation and positive for another, and that is the widest of several such stretches. But to count as hyperbolic it has to be larger in size than ε₂ in both, and no such range is 0.05 eV wide. Within that stretch it comes nearest at 3.52 eV, where ε is −1.3 + 17i across c and 1.5 + 20i along c."]}, "run_times": {"this_property": ["r²SCAN single point with independent-particle optics (10 atoms, 550 k-points, 275-point k-mesh for the optics, 161 bands, k·p interpolation between the k-points, spin-polarised): 73 s on 16 vCPUs (AMD EPYC)."]}}